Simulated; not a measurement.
{"formula": "Ba2PtIn6", "space_group": "P-3m1", "property": "electric field gradients and quadrupole couplings", "method": {"name": "r²SCAN", "program": "dft", "known_error": "These runs use's own PAW data, which differ from the ground state's."}, "notes": ["The gradients are for atoms at rest. Vzz is the tensor's principal value of largest size. A coupling is the size of eQVzz/h, for the isotope's tabulated quadrupole moment Q (Stone, IAEA, INDC(NDS)-0833, 2021).", "Spin–orbit coupling is left out, which can move the gradients at and beside Pt and In. In our tests it moved some heavy elements' by next to nothing, and Bi's in Bi₂Se₃ by over half.", "We haven't compared a gradient at Pt with measurement, so the known error doesn't cover it."], "caution": "Some of these results are doubtful; see the notes after them.", "structure": {"cell": {"a": 6.986, "c": 6.064}, "sites": [["Ba", "2d", "1/3", "2/3", 0.2026], ["Pt", "1a", 0, 0, 0], ["In", "6i", 0.1659, 0.8341, 0.6939]], "relaxed_in": "r²SCAN", "starting_structure": "a calculated one from the Alexandria database"}, "values": {"sites": {"Ba": {"Vzz_1e21_V_per_m2": 0.39, "asymmetry": 0.0, "isotope": "137Ba", "quadrupole_coupling_size_MHz": 2.23, "highest_NQR_line_MHz": 1.11}, "Pt": {"Vzz_1e21_V_per_m2": -1.25, "asymmetry": 0.0, "Vzz_axis": "along c"}, "In": {"Vzz_1e21_V_per_m2": -11.5, "asymmetry": 0.17, "isotope": "115In", "quadrupole_coupling_size_MHz": 215, "highest_NQR_line_MHz": 35.8}}}, "ground_state": {"method": "r²SCAN", "program": "dft", "energy_above_hull_meV_per_atom": 92, "magnetic_order": "none"}, "notes_on_the_results": {"notes": ["At Pt, a coarser mesh of k-points changes the gradient by 17%.", "By Löwdin's projections in the DFT code, Pt's d orbitals hold 9.07 electrons, and dxy + dx²−y² − (dxz + dyz)/2 − dz² is +0.04, with z along the axis of Vzz. These counts move charge from anions to cations, so they compare only between sites with like neighbours, and to about 0.03 electron. A positive imbalance makes Vzz more positive, but uneven p orbitals, which aren't counted, often outweigh it.", "The gradient at Pt is what is left of large parts that cancel.", "At Ba and In, a coarser mesh of k-points may change the gradient by up to a quarter, or by 0.04 × 10²¹ V/m² where it is small."]}, "run_times": {"this_property": ["r²SCAN single point with electric field gradients (9 atoms, 1,944 k-points): 2.0 min on 4 vCPUs (Intel Xeon).", "r²SCAN single point with electric field gradients on a coarser k-mesh as a check (9 atoms, 900 k-points): 73 s on 4 vCPUs (Intel Xeon).", "r²SCAN single point (9 atoms, 384 k-points): 22 s on 4 vCPUs (AMD EPYC).", "Together these used 14 vCPU-minutes."]}}